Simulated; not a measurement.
{"formula": "AgWSbO6", "space_group": "P-31c", "property": "lattice thermal conductivity", "of": {"temperature_K": 300}, "method": {"name": "the phonons' Boltzmann equation with three-phonon, four-phonon and isotope scattering, and wave-like tunnelling between branches, on forces from r²SCAN", "program": "The DFT code, phono3py 4.13 and FourPhonon 1.3, with our own scripts for the force constants", "known_error": "In our test of r²SCAN near 300 K on 44 crystals that are bonded in three dimensions, it lay typically 13% above single crystals' measured values and 50% above polycrystals', and one in ten was off by a factor of 2."}, "notes": ["The crystal is taken as perfectly ordered, and any mixing of its elements on one kind of site, as in a solid solution, would usually lower the conductivity, and greatly if their masses differ widely.", "The conductivity is a mean over directions, for the perfect lattice as it is at 0 K, whether or not that survives to this temperature.", "The force constants were fitted to the forces in 78 randomly displaced supercells, with Born charges found by perturbation theory with r²SCAN.", "The strongest bonds set the cubic forces' share, which says little of a loosely held atom.", "The carriers' medians are weighted by the heat that each mode carries, and that of the free path needn't be the product of the other two. These medians follow whichever modes still carry the heat, so more scattering can raise them.", "The carriers' speed along a direction is only its part that way, and the figures that name no direction are of the mean.", "Branches are counted from the lowest at each wavevector.", "The phonons' mesh has 405 wavevectors, and a listed mode's share of the heat is that of all its equivalent wavevectors together. The modes nearest Γ also stand for the longer waves that the mesh misses, so their shares, and those of the lowest frequencies, depend on the mesh. The four-phonon rates are sampled at random, so the lifetime and share of a mode that is scattered mostly that way can be far off.", "Tunnelling between branches is in the conductivity, and is left out of the shares of the heat and of the medians.", "Wavevectors q are in the reciprocal axes of the conventional cell.", "The values leave out spin–orbit coupling.", "The remaining notes are on the crystal's structure and ground state.", "r²SCAN puts Cu's and Ag's filled d levels too high, so such a compound's gap is typically 0.8 to 1.5 eV too narrow, and can close."], "caution": "Some of these results are doubtful; see the notes after them.", "structure": {"cell": {"a": 5.274, "c": 10.08}, "sites": [["Ag", "2b", 0, 0, 0], ["W", "2c", "1/3", "2/3", 0.25], ["Sb", "2d", "2/3", "1/3", 0.25], ["O", "12i", 0.0087, 0.3894, 0.1432]], "relaxed_in": "r²SCAN", "starting_structure": "a calculated one from the Alexandria database"}, "values": {"conductivity_W_per_m_K": 2.2, "conductivity_by_axis_W_per_m_K": {"a": 2.9, "b": 2.9, "c": 0.83}, "isotopically_pure_conductivity_W_per_m_K": 2.2, "conductivity_in_100_nm_grains_W_per_m_K": 1.9, "conductivity_by_axis_within_one_100_nm_grain_W_per_m_K": {"a": 2.5, "b": 2.5, "c": 0.74}, "frequency_below_which_heat_is_carried_in_100_nm_grains_cm-1": {"50%": 61, "90%": 258}, "percent_of_heat_by_the_lowest_three_branches_in_100_nm_grains": 29, "lattice_thermal_diffusivity_mm2_per_s": 0.95, "isochoric_heat_capacity_MJ_per_m3_K": 2.32, "heat_carriers": {"median_free_path_nm": 8.4, "median_speed_km_per_s": 2.2, "median_lifetime_ps": 5.4, "percent_of_heat_capacity_that_carries_half_the_heat": 2.7}, "heat_carriers_along_the_best_direction": {"median_speed_km_per_s": 1.9, "median_lifetime_ps": 5.3, "percent_of_heat_capacity_that_carries_half_the_heat": 1.5}, "heat_carriers_along_the_worst_direction": {"median_speed_km_per_s": 1.1, "median_lifetime_ps": 5.8, "percent_of_heat_capacity_that_carries_half_the_heat": 0.71}, "frequency_below_which_heat_is_carried_cm-1": {"50%": 56, "90%": 245}, "percent_of_heat_by_frequency_cm-1": {"0 to 50": 46, "50 to 100": 22, "100 to 150": 12, "150 to 200": 5, "200 to 250": 6, "250 to 300": 3, "300 to 350": 3, "over 350": 3}, "percent_of_heat_by_branch": {"1": 7, "2": 14, "3": 10, "4": 23, "5": 6, "6": 3, "7 to 54": 39}, "modes_that_carry_the_most_heat": [{"branch": 4, "at": "q = (1/9, 0, 0)", "equivalent_wavevectors": 6, "frequency_cm-1": 45, "speed_km_per_s": 5.2, "lifetime_ps": 11, "percent_of_heat": 7.3}, {"branch": 4, "at": "q = (1/9, 0, 1/5)", "equivalent_wavevectors": 12, "frequency_cm-1": 45, "speed_km_per_s": 4.6, "lifetime_ps": 6.8, "percent_of_heat": 5.9}, {"branch": 5, "at": "q = (1/9, 0, 2/5)", "equivalent_wavevectors": 12, "frequency_cm-1": 50, "speed_km_per_s": 4.1, "lifetime_ps": 5.9, "percent_of_heat": 3.1}, {"branch": 2, "at": "q = (1/9, 0, 0)", "equivalent_wavevectors": 6, "frequency_cm-1": 19, "speed_km_per_s": 2.3, "lifetime_ps": 21, "percent_of_heat": 2.7}, {"branch": 2, "at": "q = (2/9, −1/9, 1/5)", "equivalent_wavevectors": 6, "frequency_cm-1": 34, "speed_km_per_s": 2.2, "lifetime_ps": 28, "percent_of_heat": 2.2}, {"branch": 1, "at": "q = (1/9, 0, 1/5)", "equivalent_wavevectors": 12, "frequency_cm-1": 20, "speed_km_per_s": 2.1, "lifetime_ps": 12, "percent_of_heat": 2.1}, {"branch": 2, "at": "q = (1/9, 0, 1/5)", "equivalent_wavevectors": 12, "frequency_cm-1": 20, "speed_km_per_s": 2.2, "lifetime_ps": 11, "percent_of_heat": 2.1}, {"branch": 2, "at": "q = (1/9, 1/9, 0)", "equivalent_wavevectors": 6, "frequency_cm-1": 33, "speed_km_per_s": 2.3, "lifetime_ps": 15, "percent_of_heat": 1.5}], "heat_capacity_weighted_anharmonic_linewidth_percent_of_frequency": 3.2, "cubic_forces_at_classical_thermal_displacements_percent_of_harmonic": 15, "four_phonon_percent_of_heat_carrying_phonons_scattering": 16, "tunnelling_percent_of_conductivity": 12}, "ground_state": {"method": "r²SCAN", "program": "dft", "energy_above_hull_meV_per_atom": 109, "magnetic_order": "none"}, "notes_on_the_results": {"notes": ["The conductivity would be 22% higher without four-phonon scattering, and unchanged in the relaxation-time approximation.", "Our own correction for the longest sound waves, which phono3py's mesh samples poorly, gives 8% of the conductivity.", "The grains' walls are taken to scatter every phonon. The conductivity in grains includes 0.27 W/(m K) of tunnelling, which was calculated again with the walls' scattering added to the modes' widths. The values by axis within one grain include tunnelling.", "Tunnelling isn't calculated again for the mean values without four-phonon scattering and with one isotope of each element, but is held at 0.27 W/(m K).", "By the fitted force constants, the lowest optical mode at Γ is 30 cm⁻¹, moving the atoms mostly perpendicular to c, with 45% of its kinetic energy on W, 30% on Sb and 25% on O; and the lowest mode of the waves that double the cell, at A, is 18 cm⁻¹, moving the atoms mostly perpendicular to c, with 39% of its kinetic energy on W, 26% on Sb, 21% on O and 15% on Ag. Under 40 cm⁻¹ the fit can be off by tens of cm⁻¹, and can hide a weak instability. A mode can be low because its atoms are heavy, so these shares needn't show which atom is held most loosely.", "A separate calculation of its harmonic spectrum, by frozen waves, found no imaginary mode at its own wavevectors."]}, "run_times": {"this_property": ["Drawing of randomly displaced supercells: 2 s on 4 vCPUs (AMD EPYC).", "r²SCAN single point, 82 runs: from 6 s (54 atoms, 2×2×2 k-mesh) to 52 s (90 atoms, 2×2×2 k-mesh) on 16 vCPUs, summing to 23 min.", "r²SCAN DFPT permittivity and Born charges with their ground state (18 atoms, 108 k-points, further k-points of its own for the field's response): 33 s on 16 vCPUs (AMD EPYC).", "phono3py and FourPhonon, phonon Boltzmann transport with three-phonon scattering and randomly sampled four-phonon processes, after a fit of force constants to given forces (18 atoms, 405 three-phonon q-points): 4.3 min on 16 vCPUs (AMD EPYC).", "Together these used 7.5 vCPU-hours."]}}